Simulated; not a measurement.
{"property": "adsorption energy", "adsorbate": "SiMe2(OMe)2", "adsorbate_name": "dimethoxydimethylsilane", "adsorbate_formula": "C4H12O2Si", "surface": "bare Cu(111)", "series": ["Adsorption of the methoxysilanes on bare Cu(111), changing the number of methoxy groups", "Adsorption of SiMe2(OMe)2 on the metals, nitrides and oxides that meet in selective deposition, changing the surface"], "definition": "The energy of the slab with one adsorbate, less those of the relaxed clean slab and the free adsorbate, so that a negative one means binding. It has no zero-point, thermal or spin–orbit term.", "method": "Plane-wave PAW DFT, with a dipole correction and Gaussian smearing of 0.2 eV, extrapolated to none. r²SCAN+rVV10 relaxed the slabs at a cutoff of 570 eV with a shifted 2×2 mesh, and their energies are single points with a shifted 4×4 mesh. rev-vdW-DF2 and vdW-DF2 each relaxed the lowest structure and its references again, with no search of its own (so a looser form may be lower in it) and with the slab scaled to its own lattice, at 510 eV (570 for vdW-DF2). The free adsorbate is in a box, at Γ with 0.01 eV of smearing, relaxed from a conformer that the learned potential OrbMol chose. The DFT code's cutoffs are the middle of a smooth edge, and its single points have its search for lower electronic states. The slab's runs have no spin.", "slab": "The slab was cut from the bulk crystal, with 4 atomic layers. The lowest 2 are held at the bulk's places. Its cell has 64 Cu, and one adsorbate on one side, which is 1.14 per nm².", "search": "The learned potential PET-MAD with D3 and another learned potential proposed poses from 240 starts and 48 further moves. DFT took a few steps in 10 trials, and went on to relax 4. The search was for the whole molecule, and didn't look for its reactions, whose products may lie much lower. Starts were put in contact, so a barrier may lie between the gas and a structure here.", "known_errors": "Against 16 measured energies of NH₃ and small organic molecules on Cu, Ag, Au and Pt, r²SCAN+rVV10 failed our check. It missed them by 0.22 eV on average (31% of their mean), always binding too strongly, and changes between like cases by 0.22 eV (42%). The other methods' errors in the energies were 11% in rev-vdW-DF2, 34% in vdW-DF2 and 55% in RPBE (4 cases). None of those adsorbates had Si. Against the RPA on its own structures, on Cu, Ru, Mo and TiN, r²SCAN+rVV10 bound molecules more strongly by 0.42 eV on average (44%, in 38 cases), and atoms and radicals by 0.45 eV (12%, in 17). rev-vdW-DF2 did so by 21% and 13%. In 70 random cases, two searches that were at least as thorough as this one differed by over 0.05 eV in five (by up to 1.2 eV, or about 50%), and in a sixth only one of them found a minimum with the molecule whole. So a lower structure is missed in a few per cent or more. In 25 cases, 1.3 to 2 times the area moved the energy by 0.02 eV on average (1%), and 0.19 at most. On ten metallic faces two more held layers moved CO's and O's energies by 0.06 eV on average (2%), and by 0.13 at most.", "adsorption_energy_eV": {"r²SCAN+rVV10": -0.83, "rev-vdW-DF2": -0.57, "vdW-DF2": -0.44}, "agreement": "The 3 functionals agree on the sign. They span 0.39 eV, or 47% of r²SCAN+rVV10's value.", "log10_of_the_desorption_rate_per_s": {"about": "Only an estimate, which takes the binding energy for the barrier. Its prefactor of 1e16 per second is assumed, and could be off by two or three powers of ten. Each 0.1 eV of error in the energy is about another, and r²SCAN+rVV10 mostly binds too strongly, so the true rate is probably higher, and may lie outside the range. A reaction may come first.", "150 °C": {"r²SCAN+rVV10": 6, "range_over_the_functionals": [6, 11]}, "300 °C": {"r²SCAN+rVV10": 9, "range_over_the_functionals": [9, 12]}}, "in_r²SCAN+rVV10": {"geometry": {"about": "A bond here is a distance within 0.4 Å of the sum of two covalent radii, or 0.3 Å with H.", "binding": "2 of its O are each bonded to 1 Cu of the surface.", "bonds_to_the_surface": {"adsorbate O (which had bonds to 1 C and 1 Si) to surface Cu": {"ang": [2.31, 2.32], "bond_index_ICOBI": [0.08, 0.07]}}, "height_of_its_lowest_O_over_the_outermost_Cu_ang": 2.4, "its_most_changed_bonds_free_and_adsorbed_ang": {"C–O": [[1.417, 1.434], [1.417, 1.434]], "Si–O": [[1.646, 1.658], [1.646, 1.658]]}, "largest_move_in_the_slab_but_for_H_ang": {"Cu": 0.09}, "shortest_distance_to_its_periodic_images_ang": 3.55}, "parts_of_the_energy_eV": {"straining_the_slab": 0.06, "straining_the_adsorbate": 0.2, "between_its_periodic_images_without_the_slab": 0.0, "joining_the_two_in_those_shapes": -1.09}, "rVV10's_term_within_the_whole_eV": -0.57, "bader_charges_e": {"net_on_the_adsorbate's_atoms": -0.05, "at_its_closest_bonds_before_and_after": {"adsorbate O (which had bonds to 1 C and 1 Si)": [-1.41, -1.4], "surface Cu": [-0.03, 0.12]}}, "dipole_of_the_free_adsorbate_debye": 0.3, "work_function_clean_and_covered_eV": [4.93, 3.22], "d_band_centre_of_the_clean_site_from_the_fermi_level_eV": {"Cu": -2.6}, "other_relaxed_structures": [{"binding": "1 of its O is bonded to 1 Cu of the surface.", "closest_bonds": ["adsorbate O (which had bonds to 1 C and 1 Si) to surface Cu, 2.34 Å"], "energy_from_the_same_zero_eV": -0.82}], "structure": {"about": "In Å, from the slab's nearest atom, with z along the outward normal.", "cell_ang": [[10.07, 0.0, 0.0], [-5.035, 8.721, 0.0], [0.0, 0.0, 27.0]], "adsorbate": ["Si 1.00 -0.87 3.24", "C 2.56 0.07 3.53", "H 2.36 1.00 4.07", "H 3.28 -0.51 4.11", "H 3.04 0.34 2.58", "C 0.17 -1.37 4.83", "H 0.81 -2.03 5.42", "H -0.76 -1.90 4.62", "H -0.06 -0.51 5.45", "C -0.65 1.18 2.86", "O -0.07 -0.01 2.31", "H -1.60 1.36 2.33", "H 0.01 2.04 2.70", "H -0.86 1.05 3.92", "C 2.11 -3.26 2.85", "O 1.27 -2.22 2.31", "H 1.85 -4.19 2.35", "H 1.95 -3.38 3.93", "H 3.17 -3.03 2.66"], "nearest_atoms_of_the_slab": ["Cu 0.00 0.00 0.00", "Cu 1.27 -2.20 0.00", "Cu 2.53 -4.39 -0.12", "Cu -1.26 2.19 -0.12", "Cu 2.54 0.00 -0.11", "Cu -2.54 -0.01 -0.11", "Cu 3.80 -2.19 -0.11", "Cu 1.27 2.19 -0.11", "Cu -0.01 -4.38 -0.10", "Cu 3.78 2.17 -0.08", "Cu 5.04 -0.01 -0.09", "Cu -3.78 2.17 -0.10", "Cu -1.28 -2.20 -0.10", "Cu 5.04 -4.37 -0.09"]}}, "as_the_other_functionals_relaxed_it": {"rev-vdW-DF2": {"lattice_longer_by_percent": 1.3, "binding": "Its O is near enough to the surface's Cu for a long or partial bond.", "distance_from_its_O_to_Cu_ang": 2.44}, "vdW-DF2": {"lattice_longer_by_percent": 5.4, "binding": "No atom of it is within bonding distance of the surface, and it has no ordinary hydrogen bond.", "distance_from_its_O_to_Cu_ang": 2.83}}, "orbital_levels_from_the_vacuum_eV": {"about": "An empty level within 1.2 eV of the vacuum is left out.", "r²SCAN+rVV10": {"free_adsorbate": {"highest_filled": -6.64}}}, "runs_below": "They are those on the slab with its adsorbate, and any that ran out of memory. The references' had like inputs, and are left out with their warnings. The first steps were stopped after six on purpose, which the DFT code can call a failure.", "run_times": ["relaxations with a learned potential, and not DFT (83 atoms): 35 s on one shared H100.", "search for poses with the learned potential PET-MAD-S 1.6.0 and D3 (83 atoms): 1,376 s on 16 vCPUs (AMD EPYC).", "r²SCAN+rVV10 first steps from several poses in the DFT code, 3 runs (83 atoms): 591 to 1,622 s each on 8 vCPUs (AMD EPYC).", "r²SCAN+rVV10 relaxation, 4 runs (83 atoms): 117 to 749 s each on 8 vCPUs (AMD EPYC).", "r²SCAN+rVV10 single point, 3 runs (83 atoms): 294 to 617 s each on 16 vCPUs (AMD EPYC).", "rev-vdW-DF2 relaxation (83 atoms): 599 s on 8 vCPUs (Intel Xeon).", "rev-vdW-DF2 single point (83 atoms): 91 s on 16 vCPUs (AMD EPYC).", "vdW-DF2 relaxation (83 atoms): 424 s on 8 vCPUs (AMD EPYC).", "vdW-DF2 single point (83 atoms): 130 s on 16 vCPUs (AMD EPYC)."]}